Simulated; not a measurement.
{"series": "decomposition of an adsorbed fragment, as the crystal changes (reaction: OH* → O* + H*; face: (11-20); cover of the other sites: none; site: two bonded surface atoms; other atom's group: H)", "what_changes": "the crystal", "about": "These values are gathered from the members' own records, and the series may have further members that aren't given here. A pair of members is compared in the methods that have both. The methods disagree on it if two put it in opposite orders, each by more than any stated margin, and it's otherwise too close to tell if one is within that margin. Signs are counted likewise. A percentage is null where the mean size is within the margin. Agreement between methods doesn't show that they're right.", "quantities": [{"quantity": "the barrier from the lowest earlier minimum on the surface to the saddle, in eV", "methods_and_checks": ["Plane-wave PAW DFT on slabs in VASP 6.6.1, with no zero-point terms. A learned potential proposed the structures, r²SCAN+rVV10 converged them, and any other method is a single point on those. This sort of step missed our check against measurements. Against a barrier that we estimated from the measured lifetime of SiH₃ on Si(001) and an assumed prefactor, with zero-point terms added and the lowest of our mechanisms, r²SCAN+rVV10 was 0.34 eV too low (36% of its size). On the same structures the error was 0.34 eV (37%) in HSE06-D3(BJ), 0.53 eV (56%) in rev-vdW-DF2, 0.40 eV (43%) in RPBE. These checks, and any counts of repeated searches, are from calculations in our DFT code, another code. On our DFT code's structures for 81 cases, VASP's barriers and energies differed from that code's by a mean 0.016 eV in r²SCAN+rVV10 (1.4% of their mean size), by 0.009 eV or less in HSE06-D3(BJ) and RPBE (under 1%), and by 0.031 eV in rev-vdW-DF2 (3%). In the 38 quickest of 64 cases that were repeated whole, r²SCAN+rVV10's values differed by a median 0.013 eV (1%). But three of those searches ended with another path or site, and had values up to fourfold, or 1.5 eV, apart. RPBE has no dispersion term, so can put a state that dispersion binds, as it does a large adsorbed molecule, far too high. The methods' agreement is therefore also counted without it."], "members": [{"member": "AlN, at two bonded surface atoms (Al–OH and N–H)", "r²SCAN+rVV10": 1.37, "HSE06-D3(BJ)": 1.4, "rev-vdW-DF2": 1.26, "RPBE": 1.38}, {"member": "GaN, at two bonded surface atoms (Ga–OH and N–H)", "r²SCAN+rVV10": 1.4, "HSE06-D3(BJ)": 1.5, "rev-vdW-DF2": 1.29, "RPBE": 1.4}], "agreement": {"margin": 0.03, "all methods but RPBE": {"on_each_member's_sign": {"agree": 2, "disagree": 0}, "on_each_pair's_order": {"agree": 0, "disagree": 0, "too_close_to_tell": 1}}, "all methods": {"on_each_member's_sign": {"agree": 2, "disagree": 0}, "on_each_pair's_order": {"agree": 0, "disagree": 0, "too_close_to_tell": 1}}, "HSE06-D3(BJ) against r²SCAN+rVV10": {"on_each_member's_sign": {"agree": 2, "disagree": 0}, "on_each_pair's_order": {"agree": 0, "disagree": 0, "too_close_to_tell": 1}, "mean_difference": 0.065, "mean_absolute_difference_as_percent_of_the_mean_size": 4.7, "mean_absolute_difference_in_changes_between_members_as_percent_of_their_mean_size": null}, "rev-vdW-DF2 against r²SCAN+rVV10": {"on_each_member's_sign": {"agree": 2, "disagree": 0}, "on_each_pair's_order": {"agree": 0, "disagree": 0, "too_close_to_tell": 1}, "mean_difference": -0.11, "mean_absolute_difference_as_percent_of_the_mean_size": 7.9, "mean_absolute_difference_in_changes_between_members_as_percent_of_their_mean_size": null}, "RPBE against r²SCAN+rVV10": {"on_each_member's_sign": {"agree": 2, "disagree": 0}, "on_each_pair's_order": {"agree": 0, "disagree": 0, "too_close_to_tell": 1}, "mean_difference": 0.005, "mean_absolute_difference_as_percent_of_the_mean_size": 0.4, "mean_absolute_difference_in_changes_between_members_as_percent_of_their_mean_size": null}}}, {"quantity": "the largest rise on the whole way from the reactants to the products, any desorption included, in eV", "methods_and_checks": ["Plane-wave PAW DFT on slabs in VASP 6.6.1, with no zero-point terms. A learned potential proposed the structures, r²SCAN+rVV10 converged them, and any other method is a single point on those. This sort of step missed our check against measurements. Against a barrier that we estimated from the measured lifetime of SiH₃ on Si(001) and an assumed prefactor, with zero-point terms added and the lowest of our mechanisms, r²SCAN+rVV10 was 0.34 eV too low (36% of its size). On the same structures the error was 0.34 eV (37%) in HSE06-D3(BJ), 0.53 eV (56%) in rev-vdW-DF2, 0.40 eV (43%) in RPBE. These checks, and any counts of repeated searches, are from calculations in our DFT code, another code. On our DFT code's structures for 81 cases, VASP's barriers and energies differed from that code's by a mean 0.016 eV in r²SCAN+rVV10 (1.4% of their mean size), by 0.009 eV or less in HSE06-D3(BJ) and RPBE (under 1%), and by 0.031 eV in rev-vdW-DF2 (3%). In the 38 quickest of 64 cases that were repeated whole, r²SCAN+rVV10's values differed by a median 0.013 eV (1%). But three of those searches ended with another path or site, and had values up to fourfold, or 1.5 eV, apart. RPBE has no dispersion term, so can put a state that dispersion binds, as it does a large adsorbed molecule, far too high. The methods' agreement is therefore also counted without it."], "members": [{"member": "AlN, at two bonded surface atoms (Al–OH and N–H)", "r²SCAN+rVV10": 1.37, "HSE06-D3(BJ)": 1.4, "rev-vdW-DF2": 1.26, "RPBE": 1.38}, {"member": "GaN, at two bonded surface atoms (Ga–OH and N–H)", "r²SCAN+rVV10": 1.4, "HSE06-D3(BJ)": 1.5, "rev-vdW-DF2": 1.29, "RPBE": 1.4}], "agreement": {"margin": 0.03, "all methods but RPBE": {"on_each_member's_sign": {"agree": 2, "disagree": 0}, "on_each_pair's_order": {"agree": 0, "disagree": 0, "too_close_to_tell": 1}}, "all methods": {"on_each_member's_sign": {"agree": 2, "disagree": 0}, "on_each_pair's_order": {"agree": 0, "disagree": 0, "too_close_to_tell": 1}}, "HSE06-D3(BJ) against r²SCAN+rVV10": {"on_each_member's_sign": {"agree": 2, "disagree": 0}, "on_each_pair's_order": {"agree": 0, "disagree": 0, "too_close_to_tell": 1}, "mean_difference": 0.065, "mean_absolute_difference_as_percent_of_the_mean_size": 4.7, "mean_absolute_difference_in_changes_between_members_as_percent_of_their_mean_size": null}, "rev-vdW-DF2 against r²SCAN+rVV10": {"on_each_member's_sign": {"agree": 2, "disagree": 0}, "on_each_pair's_order": {"agree": 0, "disagree": 0, "too_close_to_tell": 1}, "mean_difference": -0.11, "mean_absolute_difference_as_percent_of_the_mean_size": 7.9, "mean_absolute_difference_in_changes_between_members_as_percent_of_their_mean_size": null}, "RPBE against r²SCAN+rVV10": {"on_each_member's_sign": {"agree": 2, "disagree": 0}, "on_each_pair's_order": {"agree": 0, "disagree": 0, "too_close_to_tell": 1}, "mean_difference": 0.005, "mean_absolute_difference_as_percent_of_the_mean_size": 0.4, "mean_absolute_difference_in_changes_between_members_as_percent_of_their_mean_size": null}}}, {"quantity": "the reaction energy, in eV", "methods_and_checks": ["Plane-wave PAW DFT on slabs in VASP 6.6.1, with no zero-point terms. A learned potential proposed the structures, r²SCAN+rVV10 converged them, and any other method is a single point on those. This sort of step missed our check against measurements. Against a barrier that we estimated from the measured lifetime of SiH₃ on Si(001) and an assumed prefactor, with zero-point terms added and the lowest of our mechanisms, r²SCAN+rVV10 was 0.34 eV too low (36% of its size). On the same structures the error was 0.34 eV (37%) in HSE06-D3(BJ), 0.53 eV (56%) in rev-vdW-DF2, 0.40 eV (43%) in RPBE. These checks, and any counts of repeated searches, are from calculations in our DFT code, another code. On our DFT code's structures for 81 cases, VASP's barriers and energies differed from that code's by a mean 0.016 eV in r²SCAN+rVV10 (1.4% of their mean size), by 0.009 eV or less in HSE06-D3(BJ) and RPBE (under 1%), and by 0.031 eV in rev-vdW-DF2 (3%). In the 38 quickest of 64 cases that were repeated whole, r²SCAN+rVV10's values differed by a median 0.013 eV (1%). But three of those searches ended with another path or site, and had values up to fourfold, or 1.5 eV, apart. RPBE has no dispersion term, so can put a state that dispersion binds, as it does a large adsorbed molecule, far too high. The methods' agreement is therefore also counted without it."], "members": [{"member": "AlN, at two bonded surface atoms (Al–OH and N–H)", "r²SCAN+rVV10": 1.23, "HSE06-D3(BJ)": 1.25, "rev-vdW-DF2": 1.13, "RPBE": 1.23}, {"member": "GaN, at two bonded surface atoms (Ga–OH and N–H)", "r²SCAN+rVV10": 1.26, "HSE06-D3(BJ)": 1.37, "rev-vdW-DF2": 1.17, "RPBE": 1.26}], "agreement": {"margin": 0.03, "all methods but RPBE": {"on_each_member's_sign": {"agree": 2, "disagree": 0}, "on_each_pair's_order": {"agree": 0, "disagree": 0, "too_close_to_tell": 1}}, "all methods": {"on_each_member's_sign": {"agree": 2, "disagree": 0}, "on_each_pair's_order": {"agree": 0, "disagree": 0, "too_close_to_tell": 1}}, "HSE06-D3(BJ) against r²SCAN+rVV10": {"on_each_member's_sign": {"agree": 2, "disagree": 0}, "on_each_pair's_order": {"agree": 0, "disagree": 0, "too_close_to_tell": 1}, "mean_difference": 0.065, "mean_absolute_difference_as_percent_of_the_mean_size": 5.2, "mean_absolute_difference_in_changes_between_members_as_percent_of_their_mean_size": 300.0}, "rev-vdW-DF2 against r²SCAN+rVV10": {"on_each_member's_sign": {"agree": 2, "disagree": 0}, "on_each_pair's_order": {"agree": 0, "disagree": 0, "too_close_to_tell": 1}, "mean_difference": -0.095, "mean_absolute_difference_as_percent_of_the_mean_size": 7.6, "mean_absolute_difference_in_changes_between_members_as_percent_of_their_mean_size": 33.3}, "RPBE against r²SCAN+rVV10": {"on_each_member's_sign": {"agree": 2, "disagree": 0}, "on_each_pair's_order": {"agree": 0, "disagree": 0, "too_close_to_tell": 1}, "mean_difference": 0.0, "mean_absolute_difference_as_percent_of_the_mean_size": 0.0, "mean_absolute_difference_in_changes_between_members_as_percent_of_their_mean_size": 0.0}}}]}